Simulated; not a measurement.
{"property": "XPS core-level shifts at a defect", "host": "quartz-type GeO₂", "formula": "GeO2", "space_group": "P3_121", "defect": "P on a site of Ge next to a vacancy of O", "symbol": "P_Ge–v_O(-1)", "charge": -1, "series": ["Core-level shifts of P in quartz-type GeO₂", "Core-level shifts of the host's atoms around a guest on a site of Ge next to a vacancy of O in quartz-type GeO₂"], "method": "Every value is calculated by DFT, and not measured, in the plane-wave PAW program VASP 6.6.1. The cell has 126 sites, on a lattice from r²SCAN in our DFT code, with one mean-value k-point, a cutoff of 410 eV, a finer grid for the density than usual and the PAW files Ge_d_GW, O and P_GW. The start is the lowest state of this charge in an earlier search of many sites, shapes and spins, in r²SCAN and HSE06. Its relaxation is in the meta-GGA r²SCAN, as a closed shell. That state's bonds, charges and core levels are used to choose at most three atoms, within 5.5 Å of the defect. On that structure, r²SCAN, the screened hybrid HSE06 and the GGA PBEsol give each one's binding energy as the difference of two total energies (ΔSCF), without and with a whole core hole. Its electron leaves the cell, the valence electrons relax, and the atoms and the other core electrons are held. The hole has no spin, and there is no spin–orbit coupling. Such an energy holds a constant of the PAW file, so only its shift is given, from a reference in the same supercell. Our own code aligns each cell with the perfect one by its far atoms' core levels, and takes out the potential of a charged defect's images, as Kumagai and Oba's point charges (Phys. Rev. B 89, 195205) in the crystal's calculated static permittivity. Bader charges are from critic2, with the smooth valence density summed in the whole density's basins, so they can differ from all-electron ones. The warm-ups start from neutral atoms' density, which in a charged cell draws a harmless warning from VASP's mixer (BRMIX).", "definitions": "A positive shift is to a higher binding energy. It's that between two peaks of one sample, with one Fermi level, in the limit of few defects. A defect that moves the Fermi level also moves all the peaks together, which isn't counted. A charged defect's own potential is counted, with no screening by free carriers or by a nearby defect of the other sign. The initial-state part is from the Kohn–Sham core level in the ground state, and the screening part is the rest, which is negative where the electrons screen the hole better than at the reference. The final state is the one that an SCF with a closed shell reached, and there are no satellites, widths or intensities. Few atoms lie beside a dilute defect, so a shift doesn't show that its peak could be seen. A small v is a vacancy.", "lab_check": "This method missed its lab check, whose mark was a mean miss of 25%. On 36 shifts of a host's atom with one or two known bonds changed, r²SCAN's mean miss was 0.63 eV, or 56% of the measured shifts' mean size (59% in HSE06 and 52% in PBEsol). Of the 34 that were measured at 0.3 eV or more, it gave 33 the right sign and 1 almost no shift, but it gave the smaller shift of Si–H in silicon the wrong sign. All are lines of O, C, Si, Ge or As, so no metal's line was checked, and none was measured at a lone defect in a bulk crystal. They are of the same bond at a surface, at an interface or in a film, where its strain, screening and charge differ. Our shift was too large in 13 of the 14 where our defect was charged (mostly O–H), and too small in 15 of the 22 where it was neutral. On 6 shifts between two forms of a guest, mostly in heavily doped or implanted samples, r²SCAN's mean miss was 2.55 eV (89%), with every sign right. Most of that miss is from two shifts in SiO₂ between forms of opposite charge, which it made about 2.5 times too large.", "known_error": "In our tests in r²SCAN, a cell about twice as large moved 35 shifts at 16 charged defects by a mean 0.02 eV (1.5% of their mean size) and at most 0.08, and 12 shifts at 6 neutral ones by a mean 0.04 eV (6%) and at most 0.15, at a deep defect in silicon. A cutoff of 600 eV with harder PAW files for the light elements moved 20 shifts by a mean 0.01 eV (0.7%). Like atoms' core levels in the perfect cells differ by up to 0.04 eV, and mostly by under 0.01, so a shift of under 0.1 eV means little. Searching 61 defects again, with three times the random moves, found a lower state at 7 of their 183 stable charges (4%).", "notes": ["Any electrons in the empty site are counted in its neighbours' Bader charges, and can be shared out unevenly among like atoms, so only their sum is reliable.", "In our tests on a few gas molecules, the frozen core of this PAW file for P made P 2p shifts about 8% larger than all-electron ΔSCF's in PySCF."], "lines": [{"line": "P 2p", "atom": "P2", "which": "the defect's own P", "neighbours_in_r²SCAN": "4 O at 1.48 to 1.59 Å", "Bader_charge_in_r²SCAN_e": 3.75, "against": "the line of P_Ge(+1) in the same crystal", "shift_eV": {"r²SCAN": -2.19, "HSE06": -2.21, "PBEsol": -2.11}, "agreement_between_methods": "The three methods agree on the sign. They span 0.10 eV, or 5% of their mean size.", "parts_in_r²SCAN_eV": {"initial_state": -2.14, "screening": -0.05}, "alignment_and_images_included_in_r²SCAN_eV": -1.07, "reference_sites_in_r²SCAN": [{"neighbours": "4 O at 1.54 to 1.55 Å", "Bader_charge_e": 3.82}]}, {"line": "O 1s", "atom": "O1", "which": "part of the defect itself, on no site of O's own or sharing one", "neighbours_in_r²SCAN": "1 P at 1.48 Å", "Bader_charge_in_r²SCAN_e": -1.51, "against": "the line of O in the perfect crystal", "shift_eV": {"r²SCAN": -1.38, "HSE06": -1.41, "PBEsol": -1.33}, "agreement_between_methods": "The three methods agree on the sign. They span 0.08 eV, or 6% of their mean size.", "parts_in_r²SCAN_eV": {"initial_state": -1.66, "screening": 0.28}, "alignment_and_images_included_in_r²SCAN_eV": -0.51, "reference_sites_in_r²SCAN": [{"neighbours": "2 Ge at 1.75 to 1.76 Å", "Bader_charge_e": -1.26}]}, {"line": "Ge 2p", "atom": "Ge3", "which": "the Ge whose bonds the defect changes most, or one of several such, which is on or near a site of its own, 1.4 Å from the nearest part of the defect", "neighbours_in_r²SCAN": "3 O at 1.77 to 1.79 Å and 1 Ge at 2.48 Å", "Bader_charge_in_r²SCAN_e": 1.9, "against": "the line of Ge in the perfect crystal", "note": "With the hole the lowest empty level lies only 0.05 eV in r²SCAN above the highest filled one, at this k-point. So some charge may have fallen towards that hole, or another final state may lie close by, and this shift is less sure.", "shift_eV": {"r²SCAN": -0.78, "HSE06": -0.76}, "no_value": {"PBEsol": "With the core hole, the electrons didn't pass our tests of convergence."}, "agreement_between_methods": "The two methods agree on the sign. They span 0.02 eV, or 3% of their mean size.", "parts_in_r²SCAN_eV": {"initial_state": -0.31, "screening": -0.47}, "alignment_and_images_included_in_r²SCAN_eV": -0.48, "reference_sites_in_r²SCAN": [{"neighbours": "4 O at 1.75 to 1.76 Å", "Bader_charge_e": 2.52}]}], "structure_in_r²SCAN": {"shape": "One O lies between the sites, with 1 P at 1.48 Å, 5 O at 2.45 to 3.09 Å and 3 Ge at 2.80 to 2.88 Å. One P lies 0.40 Å from a 4-fold site of Ge, with 4 O at 1.48 to 1.59 Å. A 2-fold site of O is empty, 2.14 Å from the O and 3.33 Å from the P. A 2-fold site of O is empty, 1.20 Å from the O and 2.05 Å from the P. The two empty sites are 3.02 Å apart. Those two atoms are 1.48 Å apart. Of the host's other atoms, these have drawn together: Ge–Ge from 3.16 to 2.48 Å.", "largest_force_eV_per_Å": 0.04, "triplet_above_the_closed_shell_at_this_structure_and_k_point_eV": 1.79, "nearest_and_most_shifted_atoms": {"columns": "atom, x, y and z (Å from the defect's middle), Bader charge (e), and initial-state shift (eV; Ge 2p, O 1s and P 2p) from its own site in the perfect crystal, or for one of the defect's own atoms from its reference", "rows": ["O1 -0.020 -0.052 -0.096 -1.51 -1.66", "P2 -1.458 -0.285 -0.366 +3.75 -2.14", "Ge3 1.291 -0.352 2.816 +1.90 -0.31", "Ge4 2.012 1.455 1.276 +1.93 -0.37", "O5 -2.303 0.994 -0.092 -1.46 +0.10", "O6 -1.890 -1.498 0.563 -1.42 +0.14", "O7 -1.951 -0.709 -1.815 -1.42 +0.28", "Ge8 1.106 -0.601 -2.608 +1.41 -2.76", "O9 0.519 -1.869 2.348 -1.25 -0.43", "O10 1.015 2.838 0.767 -1.25 -0.46", "O11 0.387 0.193 4.258 -1.26 -0.47", "O12 2.950 1.167 -0.192 -1.25 -0.73", "O13 3.166 2.011 2.530 -1.27 -0.71", "Ge14 -0.504 -2.531 1.107 +2.53 -0.09", "O15 2.818 -0.903 3.539 -1.25 -0.64", "O16 2.956 -0.987 -2.242 -1.25 -1.75", "O17 0.834 -2.364 -3.258 -1.25 -1.78", "O18 1.247 0.189 -4.336 -1.26 -1.84", "Ge19 3.647 -0.330 -0.813 +2.47 -0.99", "Ge20 2.122 1.636 -4.602 +2.48 -0.97", "Ge21 -0.277 -2.674 -4.525 +2.47 -0.97"]}, "references": {"P_Ge(+1)": "One P lies on a 4-fold site of Ge, with 4 O at 1.54 to 1.55 Å."}, "primitive_cell_Å": ["4.9873 0.0000 0.0000", "-2.4936 4.3191 0.0000", "0.0000 0.0000 5.6746"], "supercell_matrix": [[0, 1, -2], [2, -1, 0], [-3, -2, 0]], "nearest_image_Å": 12.4}, "run_times": ["r²SCAN relaxation in VASP, with core levels and a triplet's single point, 2 runs (125 to 126 atoms): 945 to 1,703 s each on 16 vCPUs (AMD EPYC, Intel Xeon).", "r²SCAN relaxation of the perfect cell in VASP, with core levels (126 atoms): 855 s on 16 vCPUs (AMD EPYC).", "r²SCAN single point in VASP, and its Bader charges in critic2, 3 runs (125 to 126 atoms): 454 to 512 s each on 16 vCPUs (AMD EPYC, Intel Xeon).", "r²SCAN single points without a core hole and with each, in VASP, from a semilocal warm-up, 4 runs (125 to 126 atoms): 513 to 727 s each on 16 vCPUs (AMD EPYC, Intel Xeon).", "HSE06 single point without a core hole, in VASP, from a semilocal warm-up, 3 runs (125 to 126 atoms): 1,327 to 1,956 s each on 16 vCPUs (AMD EPYC, Intel Xeon).", "HSE06 single point with a core hole, in VASP, from a semilocal warm-up, 6 runs (125 to 126 atoms): 1,002 to 1,944 s each on 16 vCPUs (AMD EPYC, Intel Xeon).", "PBEsol single points without a core hole and with each, in VASP, from a semilocal warm-up, 4 runs (125 to 126 atoms): 282 to 1,367 s each on 16 vCPUs (AMD EPYC, Intel Xeon).", "PBEsol single point without a core hole, in VASP, from a semilocal warm-up (126 atoms): 123 s on 16 vCPUs (AMD EPYC)."]}